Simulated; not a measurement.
{"material": "amorphous Pr₂Si₂O₇ on GaN", "family": "amorphous insulators on GaN and silicon carbide", "design": {"channel": "GaN", "host": "Si", "guest": "Pr", "share": 0.5, "nitrogen": 0}, "what": "one cell of amorphous Pr₂Si₂O₇", "formula": "Pr18O63Si18", "method": "Quenched from the melt with the learned potential PET-MAD, which also gave the vibrations, and relaxed with its cell in r²SCAN (our DFT code). The gap with vibrations is from one snapshot, so its difference from the gap at rest is noisy. A gap is at Γ. It passes over one filled level for every 20 anions, and up to as many empty ones that are spread over fewer than ten atoms. The optical permittivity is from r²SCAN in VASP.", "check_against_measurements": {"summary": "Barriers for holes were compared with 18 photoemission values from three groups, mostly of simple oxides on GaN. A change of insulator within one group's values was 0.63 eV off, against 1.03 eV for predicting no change, but among the metal oxides alone it was hardly better than predicting no change. Barriers for electrons failed the same check (1.6 eV off, no better than no change), and oxynitrides, the interface's own dipole and the other properties are unchecked.", "properties": {"barrier for holes": {"bar": "missed, with an error in a change of 0.63 eV, where 0.5 was allowed and predicting no change gives 1.03", "least_change_taken_as_resolved": "0.65 eV"}}, "failed": {"barrier for electrons": "an error in a change of 1.63 eV, against a bar of 0.50 and 1.60 for predicting no change"}}, "known_limit": "Against 12 measured cases on GaN and SiC, ten of this method's conduction edges were within about 0.8 eV, as often high as low. MgO's was about 3 eV too low, and that of an oxide of Al and Ti 1.5 eV too high. So a change in the barrier for electrons between insulators was no better than predicting none. Where our DFT code holds a lanthanide's 4f shell in the core, it uses pslibrary's PAW files with an added f projector. That projector was set by agreement with VASP, so a repeat in VASP isn't wholly independent.", "caveats": ["The learned potential treated Pr as La. DFT has Pr with its 4f shell in the core, so the edges leave out any 4f levels.", "By our own rule, a cell is partly crystallised if its cations' strongest Bragg peak is over half a perfect crystal's. Glassy ones have 0.15 to 0.4 of it, and some lie between.", "The hybrid's gaps of these glasses can miss those of real films by about 2 eV either way. Silica's is 9.9 eV against a measured 8.9 (Afanas'ev and Stesmans, 2000), and MgO's barriers on GaN are 2.3 eV for holes and 0.1 for electrons, against a measured 1.2 and 2.8 (Supardan and colleagues, 2019)."], "quench_ps": 13.8, "partly_crystallised": false, "density_g_cm3": 4.667, "optical_permittivity_zz": 3.15, "gap_ev": {"r2scan": 4.586, "hse06": 5.612, "dielectric_dependent_pbe0": 6.973, "dielectric_dependent_pbe0_with_vibrations": 6.699}, "cations": {"Pr": {"anions_around": 7.056, "median_bond_angstrom": 2.505}, "Si": {"anions_around": 4.0, "median_bond_angstrom": 1.63}}, "largest_force_left_ev_angstrom": 0.041, "structure_from_learned_potential": {"lattice_angstrom": [[11.381, 0.0, 0.0], [0.0, 11.381, 0.0], [0.0, 0.0, 11.381]], "sites_fractional": [["O", 0.1641, 0.2031, 0.0878], ["Si", 0.7863, 0.7725, 0.0974], ["O", 0.6211, 0.9897, 0.9058], ["O", 0.244, 0.3916, 0.3144], ["Si", 0.7135, 0.6384, 0.4507], ["Si", 0.9424, 0.0158, 0.6584], ["O", 0.3998, 0.9518, 0.8673], ["Si", 0.8057, 0.2903, 0.0257], ["O", 0.7491, 0.2379, 0.9033], ["O", 0.6245, 0.2897, 0.5861], ["Pr", 0.5296, 0.8151, 0.9842], ["O", 0.2718, 0.6482, 0.6511], ["O", 0.4477, 0.0343, 0.5387], ["O", 0.6842, 0.0509, 0.1504], ["O", 0.0044, 0.1382, 0.3769], ["Pr", 0.2342, 0.3406, 0.942], ["Pr", 0.5487, 0.1795, 0.0144], ["Pr", 0.0192, 0.671, 0.4542], ["O", 0.8898, 0.3526, 0.519], ["Pr", 0.4958, 0.6251, 0.6667], ["O", 0.2581, 0.1638, 0.4571], ["O", 0.5147, 0.1408, 0.7745], ["Si", 0.5092, 0.5239, 0.9254], ["Pr", 0.4384, 0.7517, 0.3257], ["O", 0.3195, 0.5859, 0.4388], ["O", 0.6937, 0.3099, 0.1136], ["O", 0.4292, 0.6396, 0.8831], ["O", 0.7058, 0.3779, 0.375], ["O", 0.4578, 0.2613, 0.1681], ["Si", 0.267, 0.5307, 0.5645], ["Si", 0.6605, 0.9465, 0.2408], ["O", 0.0436, 0.6513, 0.6905], ["Pr", 0.7873, 0.3128, 0.7026], ["O", 0.3705, 0.574, 0.2261], ["O", 0.0455, 0.0597, 0.943], ["O", 0.7437, 0.7798, 0.9613], ["O", 0.0862, 0.765, 0.1115], ["O", 0.444, 0.0175, 0.1081], ["O", 0.0517, 0.003, 0.1764], ["Si", 0.2632, 0.5293, 0.3099], ["Si", 0.0239, 0.546, 0.7942], ["Pr", 0.0065, 0.5247, 0.1393], ["Pr", 0.1954, 0.0154, 0.8051], ["O", 0.362, 0.8027, 0.1082], ["O", 0.5863, 0.5714, 0.0368], ["O", 0.8968, 0.9547, 0.5321], ["Si", 0.5282, 0.9225, 0.5661], ["O", 0.7763, 0.9508, 0.3308], ["Pr", 0.4258, 0.1267, 0.3229], ["Si", 0.1598, 0.737, 0.6793], ["O", 0.6654, 0.9419, 0.5315], ["O", 0.8315, 0.6438, 0.1267], ["O", 0.1816, 0.5056, 0.0548], ["O", 0.9291, 0.3835, 0.2957], ["O", 0.651, 0.1597, 0.3828], ["O", 0.1919, 0.8016, 0.7986], ["O", 0.3693, 0.4512, 0.6212], ["Si", 0.7819, 0.904, 0.4666], ["Pr", 0.2161, 0.6839, 0.9782], ["O", 0.4788, 0.7946, 0.5244], ["O", 0.0115, 0.8322, 0.3222], ["O", 0.2256, 0.9806, 0.0405], ["Pr", 0.3984, 0.2332, 0.6277], ["O", 0.8592, 0.1228, 0.7044], ["O", 0.603, 0.5103, 0.8147], ["O", 0.8328, 0.5592, 0.412], ["O", 0.1366, 0.4896, 0.5356], ["Pr", 0.5364, 0.4341, 0.2134], ["Si", 0.1148, 0.0748, 0.0667], ["O", 0.877, 0.4116, 0.0096], ["O", 0.1362, 0.5975, 0.3009], ["O", 0.1411, 0.4703, 0.8095], ["O", 0.6113, 0.6352, 0.3536], ["O", 0.0761, 0.0557, 0.6283], ["Si", 0.8422, 0.4153, 0.4033], ["O", 0.8838, 0.8746, 0.1183], ["Pr", 0.8403, 0.0248, 0.9138], ["O", 0.6672, 0.8172, 0.1698], ["Si", 0.3278, 0.9413, 0.1336], ["O", 0.7932, 0.7612, 0.4604], ["O", 0.5416, 0.9334, 0.3136], ["O", 0.1369, 0.8089, 0.5585], ["O", 0.4402, 0.4036, 0.9537], ["O", 0.4868, 0.3179, 0.4068], ["Si", 0.6181, 0.2815, 0.4453], ["Pr", 0.1065, 0.3012, 0.4344], ["Si", 0.5171, 0.0046, 0.806], ["Pr", 0.1306, 0.9943, 0.4273], ["O", 0.5453, 0.9015, 0.7088], ["Pr", 0.7853, 0.5738, 0.9166], ["O", 0.291, 0.9503, 0.2719], ["O", 0.6711, 0.5989, 0.5783], ["O", 0.8868, 0.184, 0.0742], ["O", 0.9976, 0.6171, 0.9173], ["O", 0.9, 0.4823, 0.7598], ["Pr", 0.8365, 0.163, 0.2708], ["O", 0.9395, 0.9245, 0.7661], ["Si", 0.0145, 0.8619, 0.1831], ["O", 0.2686, 0.2031, 0.7837]]}, "structure_after_r2scan": {"lattice_angstrom": [[11.236, -0.101, -0.219], [-0.101, 11.21, 0.249], [-0.219, 0.249, 11.451]], "sites_fractional": [["O", 0.1609, 0.2355, 0.0678], ["Si", 0.7907, 0.7829, 0.0999], ["O", 0.618, 0.9866, 0.9127], ["O", 0.2146, 0.3792, 0.3169], ["Si", 0.7133, 0.6375, 0.4636], ["Si", 0.9428, 0.0254, 0.6548], ["O", 0.3919, 0.9497, 0.8632], ["Si", 0.8162, 0.2935, 0.0381], ["O", 0.7673, 0.2195, 0.924], ["O", 0.6175, 0.3, 0.5921], ["Pr", 0.5208, 0.8097, 0.9924], ["O", 0.2659, 0.6457, 0.6403], ["O", 0.4554, 0.0333, 0.5397], ["O", 0.682, 0.0642, 0.1619], ["O", 0.0026, 0.143, 0.3759], ["Pr", 0.2478, 0.3532, 0.9033], ["Pr", 0.5553, 0.1746, 0.0197], ["Pr", 0.0198, 0.662, 0.416], ["O", 0.8804, 0.3298, 0.5427], ["Pr", 0.4885, 0.6264, 0.6764], ["O", 0.262, 0.1561, 0.4604], ["O", 0.5194, 0.1422, 0.7753], ["Si", 0.5162, 0.5281, 0.933], ["Pr", 0.4367, 0.739, 0.3298], ["O", 0.3143, 0.5755, 0.436], ["O", 0.6982, 0.3151, 0.1135], ["O", 0.4244, 0.6361, 0.8836], ["O", 0.7094, 0.3705, 0.3783], ["O", 0.4612, 0.2497, 0.1713], ["Si", 0.2583, 0.5258, 0.5626], ["Si", 0.6578, 0.9463, 0.2419], ["O", 0.0328, 0.652, 0.659], ["Pr", 0.7771, 0.3094, 0.7213], ["O", 0.375, 0.5534, 0.2332], ["O", 0.0372, 0.0787, 0.9422], ["O", 0.7472, 0.7921, 0.9616], ["O", 0.0904, 0.815, 0.0753], ["O", 0.458, 0.9982, 0.1029], ["O", 0.0638, 0.027, 0.1745], ["Si", 0.2589, 0.5165, 0.3088], ["Si", 0.0114, 0.5508, 0.7695], ["Pr", 0.0598, 0.3932, 0.1565], ["Pr", 0.1823, 0.011, 0.81], ["O", 0.3465, 0.7993, 0.106], ["O", 0.5838, 0.5811, 0.0484], ["O", 0.8979, 0.9602, 0.5332], ["Si", 0.5284, 0.9152, 0.5721], ["O", 0.7753, 0.9549, 0.336], ["Pr", 0.4298, 0.1189, 0.3292], ["Si", 0.1537, 0.7379, 0.6574], ["O", 0.668, 0.9232, 0.5407], ["O", 0.8447, 0.6572, 0.133], ["O", 0.1836, 0.491, 0.0327], ["O", 0.9387, 0.3878, 0.3314], ["O", 0.6404, 0.1556, 0.4041], ["O", 0.1892, 0.8005, 0.7763], ["O", 0.3573, 0.4424, 0.6294], ["Si", 0.7828, 0.9003, 0.4706], ["Pr", 0.1915, 0.6837, 0.9744], ["O", 0.4678, 0.7904, 0.5294], ["O", 0.023, 0.8381, 0.3014], ["O", 0.2371, 0.0183, 0.0367], ["Pr", 0.4003, 0.2255, 0.6201], ["O", 0.8467, 0.1153, 0.7058], ["O", 0.6142, 0.5232, 0.83], ["O", 0.8314, 0.5514, 0.445], ["O", 0.1262, 0.4871, 0.5232], ["Pr", 0.5414, 0.4296, 0.2112], ["Si", 0.117, 0.099, 0.0599], ["O", 0.8871, 0.4166, 0.0092], ["O", 0.1402, 0.5932, 0.2727], ["O", 0.1238, 0.4641, 0.781], ["O", 0.6133, 0.6322, 0.359], ["O", 0.0715, 0.0829, 0.6209], ["Si", 0.844, 0.4095, 0.4284], ["O", 0.881, 0.8997, 0.1129], ["Pr", 0.8387, 0.0046, 0.9028], ["O", 0.6686, 0.8232, 0.1669], ["Si", 0.3279, 0.942, 0.1289], ["O", 0.8017, 0.7586, 0.4578], ["O", 0.5425, 0.9243, 0.3173], ["O", 0.1356, 0.8098, 0.5323], ["O", 0.4535, 0.3984, 0.9559], ["O", 0.4812, 0.3204, 0.406], ["Si", 0.6125, 0.2834, 0.4536], ["Pr", 0.0967, 0.2793, 0.4844], ["Si", 0.5139, 0.0022, 0.8086], ["Pr", 0.1316, 0.9928, 0.4136], ["O", 0.5434, 0.8972, 0.7163], ["Pr", 0.8036, 0.5872, 0.9303], ["O", 0.2927, 0.9535, 0.2655], ["O", 0.6628, 0.6091, 0.589], ["O", 0.9123, 0.2181, 0.1184], ["O", 0.0024, 0.6327, 0.8836], ["O", 0.881, 0.4875, 0.7556], ["Pr", 0.82, 0.1731, 0.2916], ["O", 0.9629, 0.9305, 0.7641], ["Si", 0.0202, 0.8848, 0.1665], ["O", 0.2642, 0.1989, 0.7678]]}, "run_times": ["r²SCAN and HSE06 on the channel's crystal in our DFT code (4 atoms): 11 s on 16 vCPUs (Intel Xeon).", "melt, quench and vibrations of the glass with PET-MAD, 6 runs (99 atoms): 2,233 to 3,428 s each on 4 vCPUs (AMD EPYC).", "r²SCAN relaxation of the glass in our DFT code, 6 runs (99 atoms): 174 to 683 s each on 16 vCPUs (AMD EPYC, Intel Xeon).", "levels of the glass in our DFT code, once with HSE06 and twice with dielectric-dependent PBE0, 6 runs (99 atoms): 172 to 386 s each on 16 vCPUs (AMD EPYC, Intel Xeon).", "melt and quench of the insulator on the channel with PET-MAD, 10 runs (287 atoms): 838 to 1,955 s each on 16 vCPUs (AMD EPYC, Intel Xeon).", "r²SCAN relaxation of the stack in our DFT code, 10 runs (377 atoms): 480 to 1,326 s each on 16 vCPUs (AMD EPYC, Intel Xeon)."]}